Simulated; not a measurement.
{"formula": "CrAsO4", "space_group": "Pnma", "property": "core-level binding energy in X-ray photoemission", "of": {"line": "O 1s"}, "method": {"name": "HSE06 without the valence electrons' spin–orbit coupling, with a core electron taken out of one atom in a supercell of 96 atoms, and the valence electrons relaxed (ΔSCF)", "program": "dft", "known_error": "In our tests without moments, this calculation in HSE06 missed 25 measured lines of B to Ti by 0.45 eV on average, mostly on the low side."}, "notes": ["The spins were started in the crystal's ferromagnetic order, but without its U.", "Counted from the valence band's top, an energy tells as much of that top as of the atom's charge, and a spectrum that is counted from the Fermi level would lie higher.", "The sites of O are numbered as the structure lists them, and a value without a site is the mean over its atoms.", "The energies are the calculation's own, with no measured line to set their scale. In the supercell, the DFT code's search for a lower state of the electrons was off. Satellites, vibrations and surfaces are left out.", "The remaining notes are on the crystal's structure and ground state.", "A real form can lie above another if it is made at high pressure or temperature. DFT can also misrank two forms, as r²SCAN puts rutile above anatase, and hcp Co above bcc.", "In our tests on oxides, the gap in r²SCAN with a U missed measured ones by 0.5 eV on average, and was about as often too wide as too narrow.", "r²SCAN+U can choose the wrong magnetic order, or give one to a crystal that really has none."], "caution": "The crystal's structure or ground state is in some doubt; see the notes after the results.", "values": {"binding_energy_from_the_valence_band_top_eV": 527.97, "binding_energy_from_the_valence_band_top_by_site_eV": {"O1": 528.26, "O2": 528.33, "O3": 527.65}, "counted_from": "the valence band's top"}, "structure": {"cell": {"a": 8.991, "b": 6.28, "c": 4.778}, "sites": [["Cr", "4a", 0, 0, 0], ["As", "4c", 0.1807, 0.25, 0.4775], ["O", "4c", 0.1144, 0.25, 0.8162], ["O", "4c", 0.3707, 0.25, 0.4125], ["O", "8d", 0.1253, 0.0246, 0.3267]], "relaxed_in": "r²SCAN+U (U = 1 eV on Cr)", "starting_structure": "a calculated one from the Materials Project"}, "ground_state": {"method": "r²SCAN+U", "program": "dft", "energy_above_hull_meV_per_atom": 19, "magnetic_order": "ferromagnetic", "kind_of_order_is_decided_in_this_method": false}, "notes_on_the_results": {"notes": ["The same calculation in plain r²SCAN gives a mean of 529.93 eV. Part of that difference is the core's own, and alike in all of the element's crystals.", "The hole leaves the supercell charged. The DFT code adds 0.43 eV for its periodic images, with the electrons' permittivity of 4.5 to 4.8 that it gives in PBEsol+U.", "The remaining notes are on the crystal's structure and ground state.", "The crystal lies 19 meV per atom above another structure of this formula, one from our own calculations in space group Pbcn.", "The magnetic order is undecided, since the lowest states are too close to rank with confidence.", "The gap depends on the order: in r²SCAN+U and on the same k-points, another state, with opposed spins and no net moment, has a gap that is 0.28 eV wider."]}, "run_times": {"this_property": ["HSE06 single point (24 atoms, 16 k-points, spin-polarised): 43 s on 16 vCPUs (AMD EPYC).", "PBEsol+U DFPT permittivity and Born charges with their ground state (24 atoms, 72 k-points, further k-points of its own for the field's response, spin-polarised): 55 s on 16 vCPUs (AMD EPYC).", "pydefect, image-charge correction: 2 s on 4 vCPUs (AMD EPYC).", "HSE06 ΔSCF core-level binding energy from a ground state and a core-hole run, 3 runs (96 atoms, 4 k-points, spin-polarised): 32 to 34 min each on 32 vCPUs (AMD EPYC), summing to 98 min.", "r²SCAN+U single point (24 atoms, 16 k-points, spin-polarised): 14 s on 4 vCPUs (AMD EPYC).", "r²SCAN single point (24 atoms, 16 k-points, spin-polarised): 14 s on 4 vCPUs (AMD EPYC).", "r²SCAN ΔSCF core-level binding energy from a ground state and a core-hole run, 3 runs (96 atoms, 4 k-points, spin-polarised): 2.7 to 3.4 min each on 16 vCPUs (AMD EPYC), summing to 9.2 min.", "Together these used 55 vCPU-hours."]}}